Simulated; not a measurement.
{"formula": "MnRh2Zn", "space_group": "P4/mmm", "property": "orbital make-up of the electronic states", "method": {"name": "r²SCAN, with Löwdin's projections of the states", "program": "our DFT code", "known_error": "In our tests on 61 crystals, our DFT code and VASP agreed within 0.05 eV on a centre and 1 point on a share nine times in ten, but another choice of orbitals often changes a share by 10 to 60% of itself, and typically moves a centre by 0.1 eV, or by 0.3 for an early metal's d and 0.7 for a metal's p."}, "notes": ["Our DFT code projects the states on free atoms' orbitals, made orthogonal by Löwdin's method, and our own script averages over energy, so counts and shares are approximate.", "A shell's centre is the mean energy of the middle 80% of its filled states, over all its element's atoms, and its marks are the means around their 10% and 90% points. Its count includes its share of the bonds, so a formally empty shell has one too.", "In our tests against measurement (in arXiv:1505.05245 and arXiv:2007.11150), r²SCAN put the d states of Zn and Cd 1.6 to 3.2 eV too high.", "Energies are from the Fermi level, and states are counted down to −12 eV, or −17 for Zn 3d. A shell may have gaps between its marks, so its centre is a mean and needn't be a level. Weight in a distant band can pull a mark far out, and the centre too.", "Densities of states are of both spins, and are converged to about 5%, except beside narrow peaks and in dips. Those at the Fermi level are averaged over about 0.1 eV, so beside a steep edge they take in its tail.", "The rest of the states lies in shells that aren't named, such as most elements' outer s, or in no orbital, as between the atoms. Most metals' empty p shells aren't projected on, so their neighbours' counts and shares take in part of that weight.", "The remaining notes are on the crystal's structure and ground state.", "r²SCAN can give a metal moments that are too large, or that the real one lacks, and can choose the wrong order."], "structure": {"cell": {"a": 4.229, "c": 3.03}, "sites": [["Mn", "1a", 0, 0, 0], ["Rh", "2e", 0, 0.5, 0.5], ["Zn", "1c", 0.5, 0.5, 0]], "relaxed_in": "r²SCAN", "starting_structure": "a calculated one from the Open Quantum Materials Database"}, "values": {"filled_shells": {"Mn 3d": {"electrons_per_atom": 5.5, "centre_eV": -2.8, "lower_mark_eV": -4.6, "upper_mark_eV": -0.9}, "Rh 4d": {"electrons_per_atom": 8.6, "centre_eV": -2.38, "lower_mark_eV": -4.7, "upper_mark_eV": -0.7}, "Zn 3d": {"electrons_per_atom": 10.0, "centre_eV": -6.81, "lower_mark_eV": -7.0, "upper_mark_eV": -5.9}}, "states_at_the_fermi_level_per_eV_per_atom": 0.57, "mean_states_per_eV_per_atom_in_ranges_from_the_fermi_level": {"−1.5 to 0 eV": 1.24, "−0.3 to 0 eV": 0.55, "0 to 0.3 eV": 0.58, "0 to 1.5 eV": 0.34}, "shares_at_the_fermi_level_percent": {"Rh 4d": 67, "Mn 3d": 18, "Zn 3d": 1, "the rest": 15}, "states_at_the_fermi_level_per_eV_per_atom_of_its_element": {"Mn 3d": 0.41, "Rh 4d": 0.75, "Zn 3d": 0.013}}, "ground_state": {"method": "r²SCAN", "program": "our DFT code", "energy_above_hull_meV_per_atom": 15, "magnetic_order": "antiferromagnetic"}, "notes_on_the_results": {"notes": ["Within 1.5 eV of the Fermi level the density of states, per eV and atom and averaged over about 0.1 eV, is highest (1.95) at −1.45 eV. Within 1.5 eV of the Fermi level it is lowest (0.20) at +1.05 eV.", "The remaining notes are on the crystal's structure and ground state.", "The crystal lies 15 meV per atom above another structure of this formula, one from the Materials Project in space group Fm-3m."]}, "run_times": {"this_property": ["Our DFT code, r²SCAN single point with density of states (16 atoms, 225 k-points, 1,600-point k-mesh for the density of states, spin-polarised): 64 s on 16 vCPUs (AMD EPYC)."]}}